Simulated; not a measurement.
{"series": "XPS lines: 2 F at the O vacancy of amorphous SiO₂ in a stack of amorphous SiO₂ on amorphous InGaZnO₄ (model 2), by its depth at interface 2, amorphous InGaZnO₄ over amorphous SiO₂", "what_changes": "its depth, and with it the local bonds and strain, which differ from site to site. The atom with the hole differs too, as each member says", "about": "These values are gathered from the members' own records, and the series may have further members that aren't given here. A pair of members is compared in the methods that have both. The methods disagree on it if two put it in opposite orders, each by more than any stated margin, and it's otherwise too close to tell if one is within that margin. Signs are counted likewise. A percentage is null where the mean size is within the margin. Agreement between methods doesn't show that they're right.", "quantities": [{"quantity": "the added atom's F 1s binding energy from the valence edge of amorphous InGaZnO₄, in eV, with the defect in charge 0", "methods_and_checks": ["XPS binding energies by ΔSCF in VASP 6.6.1, with plane waves to 420 eV and PAW potentials, in the screened hybrid HSE06, the meta-GGA r²SCAN and the GGA PBEsol, each self-consistent. A binding energy is the total energy with one core electron taken from one atom, less the ground state's, with the atoms held. The valence electrons relax about the hole. The hole is spherical and has no spin, and the other core electrons are frozen, so there are no multiplets, spin–orbit splittings, satellites or widths. The structures were relaxed beforehand in our DFT code's HSE06. The runs have the one k-point (¼, ¼, ¼). The electron leaves the cell, and the hole's periodic images are removed by this study's own solution of Komsa and Pasquarello's model, with the layers' calculated optical permittivities. That leaves a lone hole at its nearest interface, with the thick layer on each side going on for ever, and with any layer of under 8.5 Å between them as it is. No layer has free carriers. The defect has the lowest form that a search found near its site, from starts that were built by rule or proposed by learned potentials. It's named as it was built, and its bonds show what it became. Only a few of the added and near atoms have a hole. Most near ones were picked for a bond to an added atom or for the largest change of their potential in our DFT code, so they aren't typical. Each charge has the spin that a search for lower electronic states found in our DFT code, and keeps it with the hole. Of the charges that stayed at the defect, those given are up to three that HSE06 has lowest as the Fermi level crosses the upper half of the gap of amorphous InGaZnO₄, with the one at its top, and the neutral one of a bare O vacancy. None under −4 was tried, and those over +4 only for some impurities and added protons. The defect's own images are removed by that model too, with static permittivities, and its cell is lined up with the clean stack at the far atoms. Each binding energy is calculated as a difference from the same line in a gas, and put on an absolute scale by the measured F 1s at 694.23 eV in HF (as given in Huang, J. Chem. Theory Comput., 20, 7990, 2024). A shift uses no measured value. The valence edge of amorphous InGaZnO₄ is its bulk's, at the layer's middle in the clean stack, in each functional's own bands, and a crystal's includes spin–orbit coupling. Its distance from this cell's last filled level is our DFT code's, with r²SCAN's for PBEsol. A measurement from the Fermi level is higher by that level's height over the edge. Against measurements, this study's HSE06 values (r²SCAN's at metals) were off on average by 0.32 eV (28.4%) in 55 shifts of atoms at interfaces or defects (with the right sign in 50 of the 51 of 0.3 eV or more), 0.33 eV (12.1%) in 16 shifts between layers (with the right sign in 16 of the 16 of 0.3 eV or more) and 0.42 eV (42% of a typical shift of 1 eV) in 38 lines counted from another element's or from a metal's Fermi level. Our marks are 25% with nine right signs in ten for each of the first two groups, and 0.5 eV for the third. By those, the first misses. Without GeO₂'s values, whose miss led us to change Ge's PAW file, the first group was 0.29 eV (26.6%) off, and the first misses. 49 more measured values have no calculated one. A measured peak's assignment to a bonding is itself often inferred, and some were measured on another shell, as Ga's and Ge's 3d. As a test of the frozen core, HSE06's shifts between gas molecules were set against all-electron ΔSCF in PySCF: F 1s was, on average over 9 shifts, 0.05 eV (3%) off, mostly too large. Each value is one atom's, in one small model, and atoms of one bonding differ by a few tenths of an eV in a glass. The core is frozen but for the hole."], "members": [{"member": "a vacancy of O, with 2 F (built at O101), at interface 2: F246, added, with bonds to two In", "HSE06": 681.86, "r²SCAN": 682.74, "PBEsol": 682.86}, {"member": "a vacancy of O, with 2 F (built at O101), at interface 2: F247, added, with bonds to one Si", "HSE06": 683.91, "r²SCAN": 684.75, "PBEsol": 684.83}, {"member": "a vacancy of O, with 2 F (built at O100), 1.8 Å into the amorphous SiO₂ from interface 2: F246, added, with bonds to one Si", "HSE06": 684.02, "r²SCAN": 684.9, "PBEsol": 684.94}, {"member": "a vacancy of O, with 2 F (built at O100), 1.8 Å into the amorphous SiO₂ from interface 2: F247, added, with bonds to one In and one Si", "HSE06": 682.03, "r²SCAN": 682.94, "PBEsol": 683.1}, {"member": "a vacancy of O, with 2 F (built at O132), 5.3 Å into the amorphous SiO₂ from interface 2: F247, added, with bonds to one Si", "HSE06": 683.94, "r²SCAN": 684.79, "PBEsol": 684.91}], "agreement": {"margin": 0.1, "all methods": {"on_each_member's_sign": {"agree": 5, "disagree": 0}, "on_each_pair's_order": {"agree": 8, "disagree": 0, "too_close_to_tell": 2}}, "r²SCAN against HSE06": {"on_each_member's_sign": {"agree": 5, "disagree": 0}, "on_each_pair's_order": {"agree": 8, "disagree": 0, "too_close_to_tell": 2}, "mean_difference": 0.872, "mean_absolute_difference_as_percent_of_the_mean_size": 0.1, "mean_absolute_difference_in_changes_between_members_as_percent_of_their_mean_size": 2.7}, "PBEsol against HSE06": {"on_each_member's_sign": {"agree": 5, "disagree": 0}, "on_each_pair's_order": {"agree": 8, "disagree": 0, "too_close_to_tell": 2}, "mean_difference": 0.976, "mean_absolute_difference_as_percent_of_the_mean_size": 0.1, "mean_absolute_difference_in_changes_between_members_as_percent_of_their_mean_size": 6.1}}}, {"quantity": "the change that the defect makes in an atom's O 1s binding energy, in eV, with the defect in charge 0", "methods_and_checks": ["XPS binding energies by ΔSCF in VASP 6.6.1, with plane waves to 420 eV and PAW potentials, in the screened hybrid HSE06, the meta-GGA r²SCAN and the GGA PBEsol, each self-consistent. A binding energy is the total energy with one core electron taken from one atom, less the ground state's, with the atoms held. The valence electrons relax about the hole. The hole is spherical and has no spin, and the other core electrons are frozen, so there are no multiplets, spin–orbit splittings, satellites or widths. The structures were relaxed beforehand in our DFT code's HSE06. The runs have the one k-point (¼, ¼, ¼). The electron leaves the cell, and the hole's periodic images are removed by this study's own solution of Komsa and Pasquarello's model, with the layers' calculated optical permittivities. That leaves a lone hole at its nearest interface, with the thick layer on each side going on for ever, and with any layer of under 8.5 Å between them as it is. No layer has free carriers. The defect has the lowest form that a search found near its site, from starts that were built by rule or proposed by learned potentials. It's named as it was built, and its bonds show what it became. Only a few of the added and near atoms have a hole. Most near ones were picked for a bond to an added atom or for the largest change of their potential in our DFT code, so they aren't typical. Each charge has the spin that a search for lower electronic states found in our DFT code, and keeps it with the hole. Of the charges that stayed at the defect, those given are up to three that HSE06 has lowest as the Fermi level crosses the upper half of the gap of amorphous InGaZnO₄, with the one at its top, and the neutral one of a bare O vacancy. None under −4 was tried, and those over +4 only for some impurities and added protons. The defect's own images are removed by that model too, with static permittivities, and its cell is lined up with the clean stack at the far atoms. Each binding energy is calculated as a difference from the same line in a gas, and put on an absolute scale by the measured O 1s at 539.9 eV in H₂O (as given in Huang, J. Chem. Theory Comput., 20, 7990, 2024). A shift uses no measured value. The valence edge of amorphous InGaZnO₄ is its bulk's, at the layer's middle in the clean stack, in each functional's own bands, and a crystal's includes spin–orbit coupling. Its distance from this cell's last filled level is our DFT code's, with r²SCAN's for PBEsol. A measurement from the Fermi level is higher by that level's height over the edge. Against measurements, this study's HSE06 values (r²SCAN's at metals) were off on average by 0.32 eV (28.4%) in 55 shifts of atoms at interfaces or defects (with the right sign in 50 of the 51 of 0.3 eV or more), 0.33 eV (12.1%) in 16 shifts between layers (with the right sign in 16 of the 16 of 0.3 eV or more) and 0.42 eV (42% of a typical shift of 1 eV) in 38 lines counted from another element's or from a metal's Fermi level. Our marks are 25% with nine right signs in ten for each of the first two groups, and 0.5 eV for the third. By those, the first misses. Without GeO₂'s values, whose miss led us to change Ge's PAW file, the first group was 0.29 eV (26.6%) off, and the first misses. 49 more measured values have no calculated one. A measured peak's assignment to a bonding is itself often inferred, and some were measured on another shell, as Ga's and Ge's 3d. Of the shifts in the first two groups, O's 12 were 0.50 eV (32.1%) off. As a test of the frozen core, HSE06's shifts between gas molecules were set against all-electron ΔSCF in PySCF: O 1s was, on average over 15 shifts, 0.02 eV (1%) off. Each value is one atom's, in one small model, and atoms of one bonding differ by a few tenths of an eV in a glass. The core is frozen but for the hole."], "members": [{"member": "a vacancy of O, with 2 F (built at O101), at interface 2: O100, 2.7 Å from the defect's centre, with bonds to one In and one Si", "HSE06": -0.18, "r²SCAN": -0.18, "PBEsol": -0.16}, {"member": "a vacancy of O, with 2 F (built at O100), 1.8 Å into the amorphous SiO₂ from interface 2: O124, 2.6 Å from the defect's centre, with bonds to one In, one Si and one Zn", "HSE06": -0.5, "r²SCAN": -0.5, "PBEsol": -0.43}, {"member": "a vacancy of O, with 2 F (built at O132), 5.3 Å into the amorphous SiO₂ from interface 2: O138, 2.3 Å from the defect's centre, with bonds to two Si", "HSE06": 0.35, "r²SCAN": 0.34, "PBEsol": 0.29}], "agreement": {"margin": 0.1, "all methods": {"on_each_member's_sign": {"agree": 3, "disagree": 0}, "on_each_pair's_order": {"agree": 3, "disagree": 0}}, "r²SCAN against HSE06": {"on_each_member's_sign": {"agree": 3, "disagree": 0}, "on_each_pair's_order": {"agree": 3, "disagree": 0}, "mean_difference": -0.00333, "mean_absolute_difference_as_percent_of_the_mean_size": 1.0, "mean_absolute_difference_in_changes_between_members_as_percent_of_their_mean_size": 1.2}, "PBEsol against HSE06": {"on_each_member's_sign": {"agree": 3, "disagree": 0}, "on_each_pair's_order": {"agree": 3, "disagree": 0}, "mean_difference": 0.01, "mean_absolute_difference_as_percent_of_the_mean_size": 14.6, "mean_absolute_difference_in_changes_between_members_as_percent_of_their_mean_size": 15.3}}}, {"quantity": "the change that the defect makes in an atom's Si 2p binding energy, in eV, with the defect in charge 0", "methods_and_checks": ["XPS binding energies by ΔSCF in VASP 6.6.1, with plane waves to 420 eV and PAW potentials, in the screened hybrid HSE06, the meta-GGA r²SCAN and the GGA PBEsol, each self-consistent. A binding energy is the total energy with one core electron taken from one atom, less the ground state's, with the atoms held. The valence electrons relax about the hole. The hole is spherical and has no spin, and the other core electrons are frozen, so there are no multiplets, spin–orbit splittings, satellites or widths. The structures were relaxed beforehand in our DFT code's HSE06. The runs have the one k-point (¼, ¼, ¼). The electron leaves the cell, and the hole's periodic images are removed by this study's own solution of Komsa and Pasquarello's model, with the layers' calculated optical permittivities. That leaves a lone hole at its nearest interface, with the thick layer on each side going on for ever, and with any layer of under 8.5 Å between them as it is. No layer has free carriers. The defect has the lowest form that a search found near its site, from starts that were built by rule or proposed by learned potentials. It's named as it was built, and its bonds show what it became. Only a few of the added and near atoms have a hole. Most near ones were picked for a bond to an added atom or for the largest change of their potential in our DFT code, so they aren't typical. Each charge has the spin that a search for lower electronic states found in our DFT code, and keeps it with the hole. Of the charges that stayed at the defect, those given are up to three that HSE06 has lowest as the Fermi level crosses the upper half of the gap of amorphous InGaZnO₄, with the one at its top, and the neutral one of a bare O vacancy. None under −4 was tried, and those over +4 only for some impurities and added protons. The defect's own images are removed by that model too, with static permittivities, and its cell is lined up with the clean stack at the far atoms. Each binding energy is calculated as a difference from the same line in a gas, and put on an absolute scale by the measured Si 2p at 107.3 eV in SiH₄ (as given in Ozaki, arXiv:1607.05544, 2016). A shift uses no measured value. The valence edge of amorphous InGaZnO₄ is its bulk's, at the layer's middle in the clean stack, in each functional's own bands, and a crystal's includes spin–orbit coupling. Its distance from this cell's last filled level is our DFT code's, with r²SCAN's for PBEsol. A measurement from the Fermi level is higher by that level's height over the edge. Against measurements, this study's HSE06 values (r²SCAN's at metals) were off on average by 0.32 eV (28.4%) in 55 shifts of atoms at interfaces or defects (with the right sign in 50 of the 51 of 0.3 eV or more), 0.33 eV (12.1%) in 16 shifts between layers (with the right sign in 16 of the 16 of 0.3 eV or more) and 0.42 eV (42% of a typical shift of 1 eV) in 38 lines counted from another element's or from a metal's Fermi level. Our marks are 25% with nine right signs in ten for each of the first two groups, and 0.5 eV for the third. By those, the first misses. Without GeO₂'s values, whose miss led us to change Ge's PAW file, the first group was 0.29 eV (26.6%) off, and the first misses. 49 more measured values have no calculated one. A measured peak's assignment to a bonding is itself often inferred, and some were measured on another shell, as Ga's and Ge's 3d. Of the shifts in the first two groups, Si's 36 were 0.20 eV (10.8%) off. As a test of the frozen core, HSE06's shifts between gas molecules were set against all-electron ΔSCF in PySCF: Si 2p was, on average over 5 shifts, 0.26 eV (12%) too large. Each value is one atom's, in one small model, and atoms of one bonding differ by a few tenths of an eV in a glass. The core is frozen but for the hole."], "members": [{"member": "a vacancy of O, with 2 F (built at O101), at interface 2: Si161, bonded to the added F, with bonds to three O and one F", "HSE06": 0.62, "r²SCAN": 0.61, "PBEsol": 0.55}, {"member": "a vacancy of O, with 2 F (built at O100), 1.8 Å into the amorphous SiO₂ from interface 2: Si162, bonded to the added F, with bonds to three O and one F", "HSE06": 1.12, "r²SCAN": 1.1, "PBEsol": 1.02}, {"member": "a vacancy of O, with 2 F (built at O132), 5.3 Å into the amorphous SiO₂ from interface 2: Si155, bonded to the added F, with bonds to three O and one F", "HSE06": 0.34, "r²SCAN": 0.33, "PBEsol": 0.3}, {"member": "a vacancy of O, with 2 F (built at O132), 5.3 Å into the amorphous SiO₂ from interface 2: Si167, bonded to the added F, with bonds to three O and one F", "HSE06": 0.2, "r²SCAN": 0.2, "PBEsol": 0.18}], "agreement": {"margin": 0.1, "all methods": {"on_each_member's_sign": {"agree": 4, "disagree": 0}, "on_each_pair's_order": {"agree": 6, "disagree": 0}}, "r²SCAN against HSE06": {"on_each_member's_sign": {"agree": 4, "disagree": 0}, "on_each_pair's_order": {"agree": 6, "disagree": 0}, "mean_difference": -0.01, "mean_absolute_difference_as_percent_of_the_mean_size": 1.8, "mean_absolute_difference_in_changes_between_members_as_percent_of_their_mean_size": 2.0}, "PBEsol against HSE06": {"on_each_member's_sign": {"agree": 4, "disagree": 0}, "on_each_pair's_order": {"agree": 6, "disagree": 0}, "mean_difference": -0.0575, "mean_absolute_difference_as_percent_of_the_mean_size": 10.1, "mean_absolute_difference_in_changes_between_members_as_percent_of_their_mean_size": 8.9}}}]}